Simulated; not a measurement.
{"formula": "Tl2GeAs2S6", "space_group": "P-3", "property": "electric field gradients and quadrupole couplings", "method": {"name": "r²SCAN+rVV10", "program": "dft", "known_error": "In our tests on 74 crystals, 83 quadrupole couplings of various elements lay typically 10% from the measured ones, and within 25% four times in five, though small ones can be far off."}, "notes": ["The gradients are for atoms at rest. Vzz is the tensor's principal value of largest size. A coupling is the size of eQVzz/h, for the isotope's tabulated quadrupole moment Q (Stone, IAEA, INDC(NDS)-0833, 2021).", "Spin–orbit coupling is left out, which can move the gradients at and beside Tl. In our tests it moved some heavy elements' by next to nothing, and Bi's in Bi₂Se₃ by over half.", "We haven't compared a gradient at Tl with measurement, so the known error doesn't cover it.", "The remaining notes are on the crystal's structure and ground state.", "Without spin–orbit coupling, a narrow gap in r²SCAN+rVV10 of a compound of Sb, Te, Hg or Tl can be too wide as well as too narrow."], "caution": "Some of these results are doubtful; see the notes after them.", "structure": {"cell": {"a": 6.52, "c": 7.103}, "sites": [["Tl", "2d", "1/3", "2/3", 0.3893], ["Ge", "1a", 0, 0, 0], ["As", "2d", "1/3", "2/3", 0.9377], ["S", "6g", 0.1166, 0.325, 0.7803]], "relaxed_in": "r²SCAN+rVV10", "starting_structure": "a calculated one from the Alexandria database"}, "values": {"sites": {"Tl": {"Vzz_1e21_V_per_m2": -4.62, "asymmetry": 0.0}, "Ge": {"Vzz_1e21_V_per_m2": -0.29, "asymmetry": 0.0, "isotope": "73Ge", "quadrupole_coupling_size_MHz": 1.38, "highest_NQR_line_MHz": 0.23}, "As": {"Vzz_1e21_V_per_m2": -18.6, "asymmetry": 0.0, "Vzz_axis": "along c", "isotope": "75As", "quadrupole_coupling_size_MHz": 140, "highest_NQR_line_MHz": 70.0}, "S": {"Vzz_1e21_V_per_m2": -15.1, "asymmetry": 0.9, "isotope": "33S", "quadrupole_coupling_size_MHz": 25.3, "highest_NQR_line_MHz": 14.2}}}, "ground_state": {"method": "r²SCAN+rVV10", "program": "dft", "energy_above_hull_meV_per_atom": 33, "magnetic_order": "none"}, "notes_on_the_results": {"notes": ["By Löwdin's projections, As's p orbital along the axis of Vzz holds 1.14 electrons, and the two across it 0.84 each on average. These counts move charge from anions to cations, so they compare only between sites with like neighbours, and to about 0.03 electron. In our tests such counts followed large changes of a gradient, but not always those of about 10%.", "Where the asymmetry is near 1, Vzz's sign and axis say little."]}, "run_times": {"this_property": ["r²SCAN+rVV10 single point with electric field gradients (11 atoms, 144 k-points): 27 s on 4 vCPUs (Intel Xeon).", "r²SCAN+rVV10 single point (11 atoms, 144 k-points): 41 s on 4 vCPUs (Intel Xeon).", "Together these used 4.5 vCPU-minutes."]}}